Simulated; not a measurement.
{"formula": "HfVRhAl", "space_group": "F-43m", "property": "magnetic ground state among collinear orders", "method": {"name": "r²SCAN", "program": "dft", "known_error": "On insulators without a U in our tests, it told rightly whether a magnet has a net moment or is an antiferromagnet in 124 of 135, missed measured ordered moments by 0.4 μB on average, and gave an order to 9 of 22 that really have none. Its competing phases and elements may have used any of our builds. Put on one zero, their energies agreed within 0.13 meV per atom in nine of ten, but about one magnetic run in fifty ended in another state."}, "notes": ["The moments are spins alone, and a site's is that within a sphere whose radius is about 0.4 of its atom's shortest bond.", "The values with spin–orbit coupling rest on a further run, with no atom moved and the spins started along c. All the others leave it out.", "In an intermetallic compound, boride, carbide or silicide of a transition metal, the gap in r²SCAN can be too wide as well as too narrow."], "caution": "Some of these results are doubtful; see the notes after them.", "structure": {"cell": {"a": 6.327}, "sites": [["Hf", "4a", 0, 0, 0], ["V", "4c", 0.25, 0.25, 0.25], ["Rh", "4d", 0.75, 0.75, 0.75], ["Al", "4b", 0.5, 0.5, 0.5]], "relaxed_in": "r²SCAN", "starting_structure": "a calculated one from the Alexandria database"}, "values": {"magnetic_order": "ferromagnetic", "kind_of_order_is_decided_in_this_method": true, "net_moment_μB_per_formula_unit": 3.0, "magnetisation_T": 0.55, "site_moments_μB": {"Hf": 0.12, "V": 2.4, "Rh": 0.03}, "with_spin_orbit": {"sizes_of_spin_moments_μB": {"V": 2.4}, "net_spin_moment_μB_per_formula_unit": 3.0}, "without_it_on_the_same_k_points": {"sizes_of_spin_moments_μB": {"V": 2.4}, "net_spin_moment_μB_per_formula_unit": 3.0}, "list_of_orders": [{"order": "parallel spins", "energy_meV_per_magnetic_atom": 0}, {"order": "spins opposed in 1/4 of the V–V pairs at 4.47 Å and half at 6.33 Å", "energy_meV_per_magnetic_atom": 47}, {"order": "spins opposed in half of the V–V pairs at 4.47 Å and all at 6.33 Å", "energy_meV_per_magnetic_atom": 82}, {"order": "spins opposed in 2/3 of the V–V pairs at 4.47 Å and 1/3 at 6.33 Å", "energy_meV_per_magnetic_atom": 149}]}, "ground_state": {"method": "r²SCAN", "program": "dft", "energy_above_hull_meV_per_atom": 0}, "notes_on_the_results": {"notes": ["By their coarse meshes of k-points, the list's energies can be several meV off.", "This is the lowest state found from six collinear starts. The list's distances and energies, per V, are from rougher runs with fewer k-points, on the structure relaxed from parallel spins. With the two compared states relaxed and with the full k-points, the best other state of short period (spins opposed in half of the pairs at 4.47 Å and all at 6.33 Å) lies 82 meV per V higher. An order that turns over less often, as with two layers up and two down, or unevenly, as with one spin in four, lies closer to parallel spins, at +47 meV per V in the rougher runs, but isn't counted as the best other state. The list leaves out further states, from +177 up."]}}